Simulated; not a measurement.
{"formula": "TaTe2", "space_group": "Pnma", "property": "one free layer's structure and bands, and the energy to peel it off the crystal", "method": {"name": "r²SCAN+rVV10", "program": "dft", "known_error": "In our tests its exfoliation energies lay within the wide scatter of measurements for three crystals and 35% under the one measurement for a fourth, and of gapless layers only graphene has been compared, whose work function it put 0.3 eV too low."}, "notes": ["The layer's values leave out spin–orbit coupling.", "The shortest contact between the crystal's layers is Te–Te.", "The layer was relaxed with about 14 Å of vacuum between its images, keeping its symmetry, and wasn't tested for distortions or unstable vibrations. Its cell is converged to about 0.3% by its stress, with any steps made between relaxations in fixed cells.", "The space group and the ground state are the bulk crystal's, as are the sizes of the errors in the later notes, though their warnings about the method hold for the layer too."], "values": {"exfoliation_energy_meV_per_Å2": 32.2, "exfoliation_energy_meV_per_atom": 128, "layer_band_gap_eV": 0.0, "layer_states_at_fermi_level_per_eV_per_atom": 0.56, "layer_work_function_eV": 5.01, "layer_magnetic_order": "none", "layer_thickness_between_outermost_nuclei_Å": 4.08, "layer_strain_when_freed_percent": {"least": -0.2, "greatest": 0.7}, "layer_spacing_in_the_crystal_Å": 6.76, "shortest_contact_between_layers_Å": 3.72}, "structure": {"free_layer": {"layer_group_in_its_standard_setting": "p2_1/m11", "cell": {"a": 3.585, "b": 6.666, "gamma": 90.0}, "columns": ["element", "x", "y", "height_Å"], "atoms": [["Ta", 0.75, 0.1906, -0.043], ["Ta", 0.25, 0.8094, 0.043], ["Te", 0.25, 0.0832, -2.042], ["Te", 0.75, 0.5722, -1.458], ["Te", 0.25, 0.4278, 1.458], ["Te", 0.75, 0.9168, 2.042]], "relaxed_in": "r²SCAN+rVV10"}, "bulk_crystal": {"cell": {"a": 6.677, "b": 3.559, "c": 13.511}, "sites": [["Ta", "4c", 0.1854, 0.25, 0.0044], ["Te", "4c", 0.0708, 0.25, 0.3948], ["Te", "4c", 0.4213, 0.25, 0.6534]], "relaxed_in": "r²SCAN+rVV10", "starting_structure": "a calculated one from the Open Quantum Materials Database"}}, "ground_state": {"method": "r²SCAN+rVV10", "program": "dft", "energy_above_hull_meV_per_atom": 22, "magnetic_order": "none"}, "notes_on_the_results": {"notes": ["The remaining notes are on the crystal's structure and ground state.", "The crystal's relaxation began in space group Pmn2_1 with 12 atoms in the primitive cell, and ended within 0.03 Å of the higher symmetry of space group Pnma.", "The crystal lies 22 meV per atom above another structure of this formula, one from the Materials Project in space group C2/m."]}, "run_times": {"this_property": ["r²SCAN+rVV10 single point, 10 runs: from 18 s (6 atoms, 144 k-points, spin-polarised, cell with vacuum) to 71 s (12 atoms, 720 k-points) on 16 vCPUs (AMD EPYC), summing to 7.0 min.", "r²SCAN+rVV10 single point, 2 runs (6 atoms, 144 k-points, cell with vacuum): 44 to 56 s each on 4 vCPUs (Intel Xeon).", "r²SCAN+rVV10 relaxation in a fixed cell, 4 runs (6 atoms, 144 k-points, cell with vacuum): from 11 s (5 steps) to 14 s (4 steps) on 16 vCPUs (AMD EPYC), summing to 50 s.", "r²SCAN+rVV10 single point with band energies (6 atoms, 144 k-points, bands at 166 k-points, cell with vacuum): 8 s on 16 vCPUs (AMD EPYC).", "Together these used 2.2 vCPU-hours."]}}